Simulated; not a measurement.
{"formula": "WPd6Ag", "space_group": "P4/mmm", "property": "relaxed structure and formation energy", "method": {"name": "r²SCAN", "program": "dft", "known_error": "On alloys and other crystals with few anions or none in our tests, it missed measured formation enthalpies by 0.05 eV per atom and volumes by 1.5% on average. Its competing phases and elements may have used any of our builds. Put on one zero, their energies agreed within 0.13 meV per atom in nine of ten, but about one magnetic run in fifty ended in another state."}, "notes": ["A learned potential took the relaxation's first steps, and DFT finished it. No distortion of lower symmetry was looked for, except any that an order of spins or orbitals brings, so the crystal may be unstable against one.", "The values with spin–orbit coupling rest on a further run, with no atom moved. All the others leave it out.", "The hull is built from a list of measured and predicted phases of these elements, in the same method. Most of those were relaxed by a learned potential and then loosely by DFT, which in a few left the potential's cell as it was.", "In our tests the cohesive energies of 22 transition metals missed by 0.4 eV per atom on average, and a compound carries its elements' errors in proportion.", "The states at the Fermi level are averaged over about 0.1 eV.", "A label such as Pd1 counts that element's sites, in the structure's order.", "The formation energy is relative to bcc W, fcc Pd (ferromagnetic in r²SCAN, unlike the real metal; the moments lower that metal by about 10 meV per Pd atom) and fcc Ag.", "Our list of phases has no other structure of this formula, so none was compared."], "structure": {"cell": {"a": 3.936, "c": 7.821}, "sites": [["W", "1a", 0, 0, 0], ["Pd", "1c", 0.5, 0.5, 0], ["Pd", "1d", 0.5, 0.5, 0.5], ["Pd", "4i", 0, 0.5, 0.2364], ["Ag", "1b", 0, 0, 0.5]], "relaxed_in": "r²SCAN", "before_relaxation": {"source": "a calculated one from the Alexandria database", "space_group": "P4/mmm", "cell": {"a": 3.978, "c": 7.883}, "sites": [["W", "1a", 0, 0, 0], ["Pd", "1c", 0.5, 0.5, 0], ["Pd", "1d", 0.5, 0.5, 0.5], ["Pd", "4i", 0, 0.5, 0.2366], ["Ag", "1b", 0, 0, 0.5]]}}, "values": {"formation_energy_eV_per_atom": -0.088, "energy_above_hull_meV_per_atom": 9, "cohesive_energy_eV_per_atom": 4.52, "band_gap_eV": 0.0, "states_at_fermi_level_per_eV_per_atom": 0.33, "unenhanced_sommerfeld_coefficient_mJ_per_K2_per_mol_of_atoms": 0.77, "density_g_per_cm3": 12.75, "volume_Å3_per_atom": 15.15, "magnetic_order": "none", "formation_energy_with_spin_orbit_eV_per_atom": -0.085, "band_gap_with_spin_orbit_eV": 0.0, "states_at_fermi_level_with_spin_orbit_per_eV_per_atom": 0.33, "dimensions_of_bonding": 3, "is_polar": false, "nearest_neighbours_Å": {"Pd–Pd": 2.7, "W–Pd": 2.7, "Pd–Ag": 2.78}, "neighbours": {"W": "12 Pd (8 at 2.70 and 4 at 2.78 Å) [cuboctahedron]", "Pd1": "8 Pd at 2.70 Å and 4 W at 2.78 Å [cuboctahedron]", "Pd2": "4 Ag at 2.78 Å and 8 Pd at 2.85 Å [cuboctahedron]", "Pd3": "2 W at 2.70 Å, 8 Pd (2 at 2.70, 4 at 2.78 and 2 at 2.85 Å) and 2 Ag at 2.85 Å [cuboctahedron]", "Ag": "12 Pd (4 at 2.78 and 8 at 2.85 Å) [cuboctahedron]"}, "shortest_distances_of_other_pairs_Å": {"W–Ag": 3.91, "W–W": 3.94, "Ag–Ag": 3.94}, "lowest_mixture_of_other_formulas": [{"formula": "WPd8", "space_group": "I4/mmm", "share_of_atoms": 0.797, "formation_energy_eV_per_atom": -0.107, "structure_is_from": "Alexandria"}, {"formula": "PdAg3", "space_group": "P4/mmm", "share_of_atoms": 0.167, "formation_energy_eV_per_atom": -0.075, "structure_is_by_analogy": true}, {"formula": "W", "share_of_atoms": 0.036}], "energy_above_that_mixture_meV_per_atom": 9}, "notes_on_the_results": {"notes": ["No lower state came from starting with parallel or opposed spins."]}, "run_times": {"relaxation_and_ground_state": ["The learned potential PET-MAD, first guess at the structure, which DFT may not use (8 atoms): 12 s on 4 vCPUs (AMD EPYC).", "r²SCAN single point, 11 runs: from 9 s (8 atoms, 64 k-points, spin-polarised) to 33 s (16 atoms, 196 k-points, spin-polarised, light settings) on 4 vCPUs (AMD EPYC), summing to 3.0 min.", "r²SCAN single point (16 atoms, 150 k-points, spin-polarised, light settings): 11 s on 16 vCPUs (AMD EPYC).", "r²SCAN relaxation (8 atoms, 294 k-points, 5 steps): 14 s on 4 vCPUs (AMD EPYC).", "r²SCAN single point with band energies (8 atoms, 384 k-points, bands at 186 k-points): 18 s on 4 vCPUs (AMD EPYC).", "r²SCAN single point with density of states (8 atoms, 144 k-points, 1,152-point k-mesh for the density of states): 14 s on 4 vCPUs (AMD EPYC).", "r²SCAN+SOC single point with density of states (8 atoms, 144 k-points, 1,152-point k-mesh for the density of states): 17 s on 16 vCPUs (AMD EPYC).", "Together these used 24 vCPU-minutes."]}}